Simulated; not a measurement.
{"material": "amorphous Ni₅₀B₃₃Mo₁₇", "nominal_atomic_percent": {"B": 33.0, "Mo": 17.0, "Ni": 50.0}, "how_its_cells_were_made": "The learned potential PET-MAD-S 1.6 cooled 6 melts of about 100 atoms (starting temperature 3000 to 3500 K) at 81 to 96 K/ps, with its pressure corrected to DFT's, to 45% of their starting temperature, and then to 300 K in a few ps. VASP, in r²SCAN at one k-point, without spin, then relaxed each glass's atoms and volume at 0 K. So fast a quench leaves more disorder than a real glass has, and the composition may really crystallise or unmix.", "cell": "Number 2 of 6. One cell's values scatter about the glass's.", "atoms_in_the_cell": {"B": 34, "Mo": 17, "Ni": 51}, "structure": {"method": "A learned potential's quench, relaxed in r²SCAN by VASP.", "cubic_cell_side_angstrom": 10.02, "positions_angstrom": {"B": [[5.43, 6.26, 4.75], [8.16, 7.24, 2.14], [3.35, 2.41, 6.91], [4.35, 4.89, 4.76], [0.95, 4.78, 0.04], [3.8, 0.13, 4.06], [6.34, 2.81, 6.07], [1.89, 9.36, 1.78], [9.73, 8.88, 4.96], [8.93, 9.45, 0.19], [0.32, 5.36, 5.54], [1.49, 6.82, 2.47], [9.94, 0.68, 5.07], [0.24, 7.79, 7.99], [9.51, 2.25, 1.26], [9.03, 3.64, 4.23], [7.04, 6.01, 5.5], [4.05, 1.84, 3.77], [1.68, 2.74, 7.22], [6.07, 6.0, 9.36], [3.59, 3.88, 0.97], [4.88, 8.84, 6.96], [2.63, 5.85, 7.89], [5.5, 1.87, 9.5], [2.47, 7.59, 5.21], [6.14, 3.75, 1.82], [4.33, 8.79, 9.93], [4.33, 7.42, 2.52], [9.64, 7.87, 9.64], [8.79, 3.05, 8.34], [6.52, 9.44, 7.48], [6.11, 0.8, 1.44], [6.81, 9.5, 4.36], [6.7, 2.26, 2.6]], "Mo": [[6.45, 4.19, 4.0], [8.95, 7.06, 6.2], [9.8, 1.44, 7.11], [7.23, 1.57, 7.73], [8.69, 5.76, 3.8], [4.11, 6.79, 6.43], [5.44, 0.68, 5.86], [0.99, 4.66, 3.41], [2.59, 4.47, 6.07], [1.61, 3.04, 1.38], [8.29, 0.58, 2.21], [0.37, 4.52, 7.8], [2.23, 1.5, 5.12], [7.81, 1.83, 4.64], [8.2, 4.17, 6.32], [2.9, 8.36, 8.26], [7.3, 5.39, 1.12]], "Ni": [[0.6, 0.63, 1.13], [1.32, 6.64, 9.34], [8.31, 8.32, 3.83], [9.89, 5.94, 1.34], [1.01, 2.32, 9.16], [7.21, 4.24, 8.68], [0.41, 3.24, 5.54], [4.71, 0.3, 8.46], [3.33, 3.66, 3.36], [5.65, 4.76, 6.41], [4.03, 6.17, 9.27], [5.37, 7.29, 0.87], [6.79, 0.02, 9.82], [2.38, 0.81, 7.67], [8.41, 8.93, 8.19], [6.98, 6.34, 7.59], [2.57, 1.05, 2.58], [0.58, 9.77, 3.45], [2.62, 4.24, 9.05], [0.65, 9.56, 8.98], [9.24, 3.86, 0.13], [6.65, 8.86, 2.17], [5.23, 4.06, 9.97], [3.2, 9.3, 5.89], [10.0, 8.29, 1.59], [7.72, 7.79, 0.28], [0.8, 9.17, 6.53], [8.92, 6.17, 8.93], [3.55, 2.18, 9.63], [2.74, 0.07, 0.1], [5.62, 8.0, 8.62], [4.72, 5.25, 2.07], [4.38, 9.48, 1.79], [6.36, 6.76, 3.11], [4.46, 2.95, 5.34], [7.06, 2.44, 0.51], [5.03, 2.84, 7.76], [5.68, 0.72, 3.36], [3.15, 6.25, 3.85], [8.14, 9.7, 5.91], [0.19, 2.08, 3.42], [0.75, 7.29, 4.28], [1.41, 6.77, 6.67], [2.67, 8.56, 3.41], [4.69, 2.27, 1.78], [8.93, 1.28, 9.6], [6.48, 7.96, 5.85], [2.38, 5.47, 1.32], [2.8, 7.78, 1.03], [4.89, 8.4, 4.21], [8.4, 3.4, 2.39]]}}, "density": {"method": "The volume that VASP's r²SCAN gave after the learned potential's quench.", "known_error": "Against 31 measured amorphous metals it was 3% high on average, and its root-mean-square error in a change was 9%.", "g_per_cm3": 8.24}, "resistivity": {"method": "Calculated by the Kubo–Greenwood formula, in r²SCAN without spin, by our plane-wave PAW DFT code, at 500 eV on a shifted 3×3×3 mesh. The formula's delta function is broadened to a half-width of 0.1 eV at 1/e of its height. The conductivity is averaged over the axes. The structure is VASP's relaxed one, with no thermal motion, so the temperature enters only by the Fermi function. Spin–orbit coupling, localisation beyond the cell, and a real sample's impurities, voids and surfaces are left out.", "known_error": "It narrowly missed our bar on 93 measured amorphous metals with under 40% of Mn, Fe and Co. It was about 10% low on average, and the root-mean-square error of the logarithm was 26% (32% among films), against 53% for one constant. By a split made afterwards, the 71 that are based on transition metals give 21% against 28%, with 83% of clearly different pairs in the right order, where our bar is 85%. All ten that measure over 300 µΩ cm came out at 0.4 to 0.7 of that. Only one of the 93 held nitrogen, and none was a boride or phosphide of an early transition metal.", "at_300_k_microohm_cm": 176.0, "at_other_broadenings_microohm_cm": {"0.05 eV": 180.0, "0.2 eV": 162.0, "0.4 eV": 155.0}, "notes_on_the_results": {"cautions": ["Among the checked alloys that were calculated at 100 to 200 µΩ cm, one constant did as well as this method (22%), so a small difference from another such alloy may not be real."]}}, "density_of_states": {"method": "Our sums over the same levels, in r²SCAN without spin, by our plane-wave PAW DFT code, each broadened by exp(−x²/s²) with s = 0.15 eV, and counting both spins.", "known_error": "It wasn't checked against measurements. A measured Sommerfeld coefficient is larger than the bare one, by the electrons' coupling to vibrations and spins.", "at_the_fermi_level_per_ev_and_atom": 0.56}, "run_times": ["r²SCAN ground state and Kubo–Greenwood sums in our DFT code (102 atoms): 132 s on 16 vCPUs (AMD EPYC)."]}